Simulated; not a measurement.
{"formula": "CuPt4S8", "space_group": "R-3m", "property": "electric field gradients and quadrupole couplings", "method": {"name": "r²SCAN", "program": "dft", "known_error": "In our tests on 74 crystals, 83 quadrupole couplings of various elements lay typically 10% from the measured ones, and within 25% four times in five, though small ones can be far off."}, "notes": ["The gradients are for atoms at rest. Vzz is the tensor's principal value of largest size. A coupling is the size of eQVzz/h, for the isotope's tabulated quadrupole moment Q (Stone, IAEA, INDC(NDS)-0833, 2021). A site's number counts its element's sites in the structure's order.", "Spin–orbit coupling is left out, which can move the gradients at and beside Pt. In our tests it moved some heavy elements' by next to nothing, and Bi's in Bi₂Se₃ by over half."], "caution": "Some of these results are doubtful; see the notes after them.", "structure": {"cell": {"a": 7.082, "c": 17.13}, "sites": [["Cu", "3a", 0, 0, 0], ["Pt", "3b", 0, 0, 0.5], ["Pt", "9d", 0.5, 0, 0.5], ["S", "6c", 0, 0, 0.2396], ["S", "18h", 0.1604, 0.8396, 0.0921]], "relaxed_in": "r²SCAN", "starting_structure": "a calculated one from the Alexandria database"}, "values": {"sites": {"Cu": {"Vzz_1e21_V_per_m2": 1.38, "asymmetry": 0.0, "Vzz_axis": "along c", "isotope": "63Cu", "quadrupole_coupling_size_MHz": 7.34, "highest_NQR_line_MHz": 3.67}, "Pt1": {"Vzz_1e21_V_per_m2": null}, "Pt2": {"Vzz_1e21_V_per_m2": null}, "S1": {"Vzz_1e21_V_per_m2": -6.26, "asymmetry": 0.0, "isotope": "33S", "quadrupole_coupling_size_MHz": 10.5, "highest_NQR_line_MHz": 5.25}, "S2": {"Vzz_1e21_V_per_m2": -3.71, "asymmetry": 0.67, "isotope": "33S", "quadrupole_coupling_size_MHz": 6.23, "highest_NQR_line_MHz": 3.34}}}, "ground_state": {"method": "r²SCAN", "program": "dft", "energy_above_hull_meV_per_atom": 78, "magnetic_order": "none"}, "notes_on_the_results": {"notes": ["In 10²¹ V/m², Vzz comes out as +3.94 (asymmetry 0.00) at Pt1 and +8.12 (asymmetry 0.33) at Pt2. That isn't given as a value, since it's what is left of large parts that cancel, on which our codes have disagreed.", "By Löwdin's projections, Cu's d orbitals hold 9.72 electrons, and dxy + dx²−y² − (dxz + dyz)/2 − dz² is +0.03, with z along the axis of Vzz. These counts move charge from anions to cations, so they compare only between sites with like neighbours, and to about 0.03 electron. A positive imbalance makes Vzz more positive, but uneven p orbitals, which aren't counted, often outweigh it.", "At S1 and S2, a coarser mesh of k-points may change the gradient by up to a quarter, or by 0.04 × 10²¹ V/m² where it is small."]}, "run_times": {"this_property": ["r²SCAN single point with electric field gradients (13 atoms, 9×9×9 k-mesh): 8 s on 16 vCPUs (AMD EPYC).", "r²SCAN single point with electric field gradients (13 atoms, 7×7×7 k-mesh): 21 s on 4 vCPUs (AMD EPYC).", "r²SCAN single point (13 atoms, 7×7×7 k-mesh): 30 s on 4 vCPUs (AMD EPYC).", "Together these used 5.5 vCPU-minutes."]}}